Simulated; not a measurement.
{"formula": "DyCu4In", "space_group": "F-43m", "property": "Seebeck coefficient against doping and temperature", "of": {"carriers": "holes"}, "method": {"name": "Boltzmann equation at a constant relaxation time, on r²SCAN's bands with spin–orbit coupling", "program": "VASP 6.6.1 and BoltzTraP2 26.3.1", "known_error": "In our tests on six undoped semimetals at 300 K, it had the wrong sign in four, and missed the measured coefficients by 9 to 177 μV/K. In later tests with our DFT code on ScAs and WSi₂, whose bands overlap by over 1 eV, it had the right signs, and missed their small coefficients by up to 7 μV/K. Our only test on a doped crystal whose bands overlap by over 0.1 eV in r²SCAN was Cu₃SbSe₄, which is really a semiconductor, and there it missed measured coefficients by up to 340 μV/K."}, "notes": ["The bands are VASP's, with its own PAW files, since our DFT code can't give spin–orbit coupling with the PAW files that we made to hold 4f in the core. So their gap without the coupling can differ from the ground state's.", "BoltzTraP2 interpolated the bands from 635 k-points that symmetry leaves distinct, and misses further points near the edges by about 1 meV.", "Each mass is that of one parabolic band with as many holes and the same conductivity or Seebeck coefficient. Those are of the holes alone, and count the undoped crystal's own among them.", "While one sign of carrier conducts, the coefficient depends on how the relaxation time changes with energy, and not on its length. The second set of values has scattering in proportion to the density of states, which in doped crystals missed measurements by more, nearly always falling short, and sometimes had the wrong sign. Among undoped semimetals it had the measured sign in CoSi, NbP, NbAs, TaAs and ScAs, but on r²SCAN's bands not in Fe₂VAl.", "Doping only moves the Fermi level in the static crystal's bands, which is crude at 10²¹ per cm³. Phonon drag and polarons are left out, and whether the crystal can be so doped or so heated isn't calculated.", "The remaining notes are on the crystal's structure and ground state.", "Dy is calculated as trivalent, with its 4f electrons held in the core, so their moment and levels are left out. Its PAW file is pslibrary's, regenerated with an added f projector that was set by agreement with VASP."], "caution": "Some of these results are doubtful; see the notes after them.", "values": {"net_doping_per_cm3": [1e+18, 1e+19, 1e+20, 1e+21], "seebeck_coefficient_microvolt_per_K": {"300 K": [15, 17, 31, 48], "600 K": [13, 16, 38, 96], "900 K": [10, 12, 34, 117]}, "seebeck_coefficient_with_scattering_by_density_of_states_microvolt_per_K": {"300 K": [-95, -95, -81, 5], "600 K": [-79, -81, -92, -38], "900 K": [-55, -57, -68, -80]}, "conductivity_over_relaxation_time_1e18_per_ohm_m_s": {"300 K": [27, 27, 29, 66], "600 K": [32, 32, 34, 67], "900 K": [41, 41, 41, 69]}, "undoped_seebeck_coefficient_microvolt_per_K": {"300 K": 15, "600 K": 13, "900 K": 10}, "undoped_seebeck_coefficient_with_scattering_by_density_of_states_microvolt_per_K": {"300 K": -95, "600 K": -79, "900 K": -55}, "undoped_conductivity_over_relaxation_time_1e18_per_ohm_m_s": {"300 K": 27, "600 K": 32, "900 K": 41}, "undoped_carriers_of_each_sign_per_cm3": {"300 K": 9.8e+19, "600 K": 1.3e+20, "900 K": 1.9e+20}, "fermi_level_below_the_valence_band_top_eV": {"300 K": [0.04, 0.04, 0.06, 0.2], "600 K": [0.01, 0.01, 0.04, 0.18], "900 K": [-0.03, -0.03, 0.0, 0.15]}, "conductivity_mass_in_electron_masses": {"300 K": [0.41, 0.41, 0.42, 0.47], "600 K": [0.44, 0.44, 0.45, 0.49], "900 K": [0.48, 0.48, 0.49, 0.52]}, "seebeck_mass_in_electron_masses": {"300 K": [1.7, 1.7, 1.7, 2.1], "600 K": [1.9, 1.9, 1.9, 2.4], "900 K": [2.3, 2.3, 2.3, 2.6]}, "highest_power_factor_over_relaxation_time_1e10_W_per_m_K2_s": {"300 K": 15, "600 K": 62, "900 K": 95}, "doping_at_that_power_factor_per_cm3": {"300 K": 1e+21, "600 K": 1e+21, "900 K": 1e+21}, "seebeck_coefficient_at_that_power_factor_microvolt_per_K": {"300 K": 48, "600 K": 96, "900 K": 117}, "overlap_of_these_bands_eV": 0.29}, "structure": {"cell": {"a": 7.162}, "sites": [["Dy", "4a", 0, 0, 0], ["Cu", "16e", 0.6246, 0.6246, 0.6246], ["In", "4c", 0.25, 0.25, 0.25]], "relaxed_in": "r²SCAN", "starting_structure": "a calculated one from the Materials Project"}, "ground_state": {"method": "r²SCAN", "program": "our DFT code", "energy_above_hull_meV_per_atom": 0, "magnetic_order_without_4f_moments": "none"}, "notes_on_the_results": {"notes": ["The undoped crystal's own electrons and holes change the coefficient by 10 μV/K or more up to 10²¹ per cm³ at 300 K, up to 10²¹ at 600 K and up to 10²¹ at 900 K, and the second set's often at heavier doping and lower temperature too. Those values hang on the overlap, and on giving electrons and holes the same relaxation time. r²SCAN can close a real gap. In our DFT code and without spin–orbit coupling, HSE06 gives these bands no gap.", "The bands have an overlap of 0.29 eV, against an overlap of 0.29 eV without spin–orbit coupling. A narrow gap or an overlap can change much with the method, and these results with it. The 4f electrons of Dy are held in the core. That leaves out their moments, which would scatter the carriers, and their levels, which may lie in the gap and trap them.", "Within 0.3 eV of their top, the valence bands have maxima at W (6 valleys) and at a point near k = (0.39, 0.39, 0.02) (12 valleys, 0.27 eV lower). Here k is in the reciprocal axes of the conventional cell. Valleys with a barrier of under 15 meV between them count as one.", "If the real crystal has a gap, even HSE06 may leave it too narrow or closed, since the structure was relaxed without one, which can move the bonds that set it.", "The undoped values hang on the overlap, and the coefficient above all on the assumption that electrons and holes have the same relaxation time. At 300, 600 and 900 K the two sets disagree even in its sign, so the bands alone don't settle it.", "The highest power factor is sought among the dopings of 10¹⁷ to 10²¹ per cm³ that give the coefficient the carriers' own sign, and leave the Fermi level within 0.5 eV of the overlap. At 300, 600 and 900 K it is still rising at one of those limits. At 300 and 600 K its coefficient is under 100 μV/K in size, so the carriers' own conduction of heat would leave a poor thermoelectric."]}, "run_times": {"this_property": ["VASP, r²SCAN single point, 2 runs (6 atoms): 47 s (4×4×4 k-mesh, light settings) and 1.7 min (8×8×8 k-mesh) on 4 vCPUs (AMD EPYC).", "VASP, r²SCAN single point with band energies (6 atoms, 8×8×8 k-mesh, bands at 215 k-points): 5.8 min on 4 vCPUs (AMD EPYC).", "VASP, r²SCAN+SOC single point with band energies, 4 runs (6 atoms, 8×8×8 k-mesh): from 9.0 min (bands at 135 k-points) to 26 min (bands at 264 k-points) on 16 vCPUs (AMD EPYC), summing to 64 min.", "BoltzTraP2, band interpolation and Boltzmann transport (6 atoms, 10 bands, 635 irreducible k-points): 31 s on 4 vCPUs (AMD EPYC).", "BoltzTraP2, band interpolation and search for valleys (6 atoms, 10 bands, 635 irreducible k-points): 29 s on 4 vCPUs (AMD EPYC).", "Together these used 18 vCPU-hours."]}}